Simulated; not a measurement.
{"formula": "TiSi2", "space_group": "Cmcm", "property": "dilute substitutional solute", "of": {"solute": "Ta"}, "method": {"name": "r²SCAN supercell, relaxed in a fixed cell and corrected for its strain", "program": "dft", "known_error": "In pure non-magnetic metals, plain r²SCAN missed 22 measured heats of solution by 0.13 eV on average and up to 0.5, 32 changes of volume by 0.6 Å³ and up to 3.8, with transition metals' the worst, and 18 bindings with a vacancy by 0.07 eV and up to 0.2, and all three heats at saturation were 0.3 to 0.7 eV too high; no compound was checked."}, "notes": ["One atom of Ta took the place of one of Ti or Si in a supercell of 54 atoms that repeats every 9.3 Å, and the atoms were relaxed in the fixed cell. Each of three unlike sites was calculated.", "No site between the atoms was calculated. Each relaxation kept its starting symmetry, so a lower form with less would have been missed. Zero-point motion and the entropy of vibrations are left out.", "An element's sites are numbered in the order in which the structure lists them."], "values": {"replaces": "Ti", "heat_of_solution_from_its_element_eV": -0.94, "chemical_potential_of_the_replaced_atom_for_that_heat_from_its_element_eV": -1.64, "heat_of_solution_at_saturation_eV": 0.48, "change_of_volume_Å3_per_solute_atom": 1.6}, "structure": {"cell": {"a": 3.526, "b": 13.509, "c": 3.567}, "sites": [["Ti", "4c", 0, 0.1032, 0.25], ["Si", "4c", 0, 0.4417, 0.25], ["Si", "4c", 0, 0.7503, 0.25]], "relaxed_in": "r²SCAN", "starting_structure": "a calculated one from the Materials Project"}, "ground_state": {"method": "r²SCAN", "program": "dft", "energy_above_hull_meV_per_atom": 0, "magnetic_order": "none"}, "notes_on_the_results": {"notes": ["Its heat of solution on Ti is −0.94 eV, counted from bcc Ta (space group Im-3m), so dissolving it gives off heat. That is for the growth of the host that favours the solute most, with a chemical potential, counted from the element at 0 K, of −1.64 eV for Ti, in equilibrium with elemental Si. It would be 1.04 eV on Si1 and 2.01 eV on Si2, in the growth that favours each. At saturation the heat on Ti is 0.48 eV, with chemical potentials, counted from the elements at 0 K, of −1.32 eV for Ta and −1.54 eV for Ti, in equilibrium with solid TiTa₂Si₆ from Alexandria. The higher that is, the less dissolves.", "Relaxing moves the nearest atoms: 10 Si by 0.03 Å outwards on average. By the cell's stress and the host's bulk modulus, each atom of Ta would swell the crystal by 1.6 Å³, or 11% of a mean atom's volume. The Ta has next to no moment."]}, "run_times": {"this_property": ["Choice of a supercell: 3 s on 16 vCPUs (AMD EPYC).", "r²SCAN single point, 9 runs: from 13 s (6 atoms, 1,800 k-points) to 4.9 min (54 atoms, 200 k-points) on 16 vCPUs, summing to 11 min.", "r²SCAN relaxation in a fixed cell, 6 runs (54 atoms, 3×3×3 k-mesh): from 25 s (4 steps) to 43 s (7 steps) on 16 vCPUs (AMD EPYC), summing to 3.2 min.", "Together these used 3.8 vCPU-hours.", "Its runs, timed or not, include those on the perfect crystal, but not any shared ones behind its elements' energies and its competing phases."]}}